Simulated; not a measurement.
{"formula": "TlCdAsCl6", "space_group": "P312", "property": "orbital make-up of the electronic states", "method": {"name": "r²SCAN+rVV10, with Löwdin's projections of the states", "program": "our DFT code", "known_error": "In our tests on 61 crystals, our DFT code and VASP agreed within 0.05 eV on a centre and 1 point on a share nine times in ten, but another choice of orbitals often changes a share by 10 to 60% of itself, and typically moves a centre by 0.1 eV, or by 0.3 for an early metal's d and 0.7 for a metal's p."}, "notes": ["Our DFT code projects the states on free atoms' orbitals, made orthogonal by Löwdin's method, and our own script averages over energy, so counts and shares are approximate.", "A shell's centre is the mean energy of the middle 80% of its filled states, over all its element's atoms, and its marks are the means around their 10% and 90% points. Its count includes its share of the bonds, so a formally empty shell has one too.", "In our tests against measurement (in arXiv:1505.05245 and arXiv:2007.11150), r²SCAN put the d states of Zn and Cd 1.6 to 3.2 eV too high.", "Energies are from the valence-band top, and states are counted down to −17 eV. A shell may have gaps between its marks, so its centre is a mean and needn't be a level. Weight in a distant band can pull a mark far out, and the centre too.", "The shares of the highest filled and the lowest empty state are means over any states that are degenerate with them. Those within 0.3 eV can differ, since a flatter band nearby can outweigh that state.", "The rest of the states lies in shells that aren't named, such as most elements' outer s, or in no orbital, as between the atoms. Most metals' empty p shells aren't projected on, so their neighbours' counts and shares take in part of that weight.", "These states are calculated without spin–orbit coupling, which would split Tl 6p.", "The remaining notes are on the crystal's structure and ground state.", "Without spin–orbit coupling, the gap in r²SCAN+rVV10 of a halide of Tl or Pb is typically about 10% too narrow.", "With spin–orbit coupling a gap in r²SCAN+rVV10 is usually too narrow, so it needn't be nearer the real one than the gap without."], "structure": {"cell": {"a": 6.649, "c": 6.823}, "sites": [["Tl", "1a", 0, 0, 0], ["Cd", "1d", "1/3", "2/3", 0.5], ["As", "1f", "2/3", "1/3", 0.5], ["Cl", "6l", 0.3775, 0.0136, 0.7156]], "relaxed_in": "r²SCAN+rVV10", "starting_structure": "a calculated one from the Alexandria database"}, "values": {"filled_shells": {"Tl 6s": {"electrons_per_atom": 2.0, "centre_eV": -3.17, "lower_mark_eV": -5.0, "upper_mark_eV": -0.6}, "Tl 6p": {"electrons_per_atom": 0.7, "centre_eV": null, "lower_mark_eV": null, "upper_mark_eV": -1.6}, "Cd 4d": {"electrons_per_atom": 10.0, "centre_eV": -7.45, "lower_mark_eV": -7.6, "upper_mark_eV": -6.9}, "As 4s": {"electrons_per_atom": 2.0, "centre_eV": -9.38, "lower_mark_eV": -15.2, "upper_mark_eV": -0.5}, "As 4p": {"electrons_per_atom": 2.2, "centre_eV": null, "lower_mark_eV": null, "upper_mark_eV": -3.6}, "Cl 3p": {"electrons_per_atom": 5.5, "centre_eV": -2.44, "lower_mark_eV": -4.6, "upper_mark_eV": -1.1}}, "shares_within_0.3_eV_of_the_valence_band_top_percent": {"Cl 3p": 68, "Tl 6s": 16, "As 4s": 14, "the rest": 1}, "shares_within_0.3_eV_of_the_conduction_band_bottom_percent": {"As 4p": 51, "Cl 3p": 23, "Tl 6p": 16, "the rest": 11}, "shares_of_the_highest_filled_state_percent": {"Cl 3p": 67, "Tl 6s": 17, "As 4s": 15, "the rest": 2}, "shares_of_the_lowest_empty_state_percent": {"As 4p": 50, "Cl 3p": 21, "Tl 6p": 18, "the rest": 12}}, "ground_state": {"method": "r²SCAN+rVV10", "program": "our DFT code", "energy_above_hull_meV_per_atom": 79, "magnetic_order": "none"}, "notes_on_the_results": {"notes": ["Part of Tl 6p lies far down, among the s bands, which pull its lower mark down to −15.1 eV, and can pull its centre too, which comes out at −5.74 eV, so neither is given as a value.", "Part of As 4p lies far down, among the s bands, which pull its lower mark down to −14.9 eV, and can pull its centre too, which comes out at −5.57 eV, so neither is given as a value."]}, "run_times": {"this_property": ["Our DFT code, r²SCAN+rVV10 single point with density of states (9 atoms, 100 k-points, 800-point k-mesh for the density of states): 29 s on 16 vCPUs (Intel Xeon)."]}}